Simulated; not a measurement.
{"series": "Zr adatoms on metals' fcc (110) faces", "what_changes": "the substrate's metal", "about": "These values are gathered from the members' own records, and the series may have further members that aren't given here. A pair of members is compared in the methods that have both. The methods disagree on it if two put it in opposite orders, each by more than any stated margin, and it's otherwise too close to tell if one is within that margin. Signs are counted likewise. A percentage is null where the mean size is within the margin. Agreement between methods doesn't show that they're right.", "quantities": [{"quantity": "barrier for hopping, in any other direction, in eV", "methods_and_checks": ["Plane-wave PAW in the DFT code. Sites and paths were searched on a learned potential that was corrected to each member's first method, and were converged in every semilocal one, while any hybrid's values are single points. A barrier for hopping is the highest saddle on the lowest route that was found from the adatom's lowest site to a copy of it, less that site's energy. On flat faces, mostly of metals, r²SCAN+rVV10's barriers have a median error of 26% against 87 measurements, which misses our mark of 20%."], "members": [{"member": "Al(110)", "note": "Its own record lists a doubt, and the adatom is only metastable on the surface. A rearranged structure has an adsorption energy of -6.70 eV in r²SCAN+rVV10.", "r²SCAN+rVV10": 2.26, "PBEsol": 2.078, "RPBE": 1.857}, {"member": "Cu(110)", "note": "Its own record lists a doubt, and the adatom is only metastable on the surface. A rearranged structure has an adsorption energy of -5.58 eV in r²SCAN+rVV10.", "r²SCAN+rVV10": 1.822, "PBEsol": 1.968, "RPBE": 1.749}, {"member": "Rh(110)", "note": "Its own record lists a doubt, and the adatom is only metastable on the surface. A rearranged structure has an adsorption energy of -9.05 eV in PBEsol.", "PBEsol": 1.568, "r²SCAN+rVV10": 1.479, "RPBE": 1.369}, {"member": "Ag(110)", "note": "Its own record lists a doubt, and the adatom is only metastable on the surface. A rearranged structure has an adsorption energy of -4.56 eV in r²SCAN+rVV10.", "r²SCAN+rVV10": 1.623, "PBEsol": 1.859, "RPBE": 1.535}, {"member": "Ir(110)", "note": "Its own record lists a doubt.", "PBEsol": 1.772, "r²SCAN+rVV10": 1.751, "RPBE": 1.553}], "agreement": {"margin": 0.02, "all methods": {"on_each_member's_sign": {"agree": 5, "disagree": 0}, "on_each_pair's_order": {"agree": 9, "disagree": 1}}, "PBEsol against r²SCAN+rVV10": {"on_each_member's_sign": {"agree": 5, "disagree": 0}, "on_each_pair's_order": {"agree": 9, "disagree": 1}, "mean_difference": 0.062, "mean_absolute_difference_as_percent_of_the_mean_size": 7.5, "mean_absolute_difference_in_changes_between_members_as_percent_of_their_mean_size": 54.6}, "RPBE against r²SCAN+rVV10": {"on_each_member's_sign": {"agree": 5, "disagree": 0}, "on_each_pair's_order": {"agree": 9, "disagree": 0, "too_close_to_tell": 1}, "mean_difference": -0.174, "mean_absolute_difference_as_percent_of_the_mean_size": 9.8, "mean_absolute_difference_in_changes_between_members_as_percent_of_their_mean_size": 43.7}}}, {"quantity": "barrier for exchange with a surface atom, in eV", "methods_and_checks": ["Plane-wave PAW in the DFT code. Sites and paths were searched on a learned potential that was corrected to each member's first method, and were converged in every semilocal one, while any hybrid's values are single points. In an exchange the adatom takes a surface atom's place, and that atom becomes the adatom. On flat faces, mostly of metals, r²SCAN+rVV10's barriers have a median error of 26% against 87 measurements, which misses our mark of 20%."], "members": [{"member": "Al(110)", "note": "Its own record lists a doubt, and the adatom is only metastable on the surface. A rearranged structure has an adsorption energy of -6.70 eV in r²SCAN+rVV10.", "r²SCAN+rVV10": 0.2, "PBEsol": 0.07, "RPBE": 0.089}, {"member": "Cu(110)", "note": "Its own record lists a doubt, and the adatom is only metastable on the surface. A rearranged structure has an adsorption energy of -5.58 eV in r²SCAN+rVV10.", "r²SCAN+rVV10": 0.071, "PBEsol": 0.034, "RPBE": 0.022}, {"member": "Rh(110)", "note": "Its own record lists a doubt, and the adatom is only metastable on the surface. A rearranged structure has an adsorption energy of -9.05 eV in PBEsol.", "PBEsol": 0.455, "r²SCAN+rVV10": 0.336, "RPBE": 0.347}, {"member": "Ag(110)", "note": "Its own record lists a doubt, and the adatom is only metastable on the surface. A rearranged structure has an adsorption energy of -4.56 eV in r²SCAN+rVV10.", "r²SCAN+rVV10": 0.19, "PBEsol": 0.071, "RPBE": 0.069}, {"member": "Ir(110)", "note": "Its own record lists a doubt.", "PBEsol": 0.98, "r²SCAN+rVV10": 0.94, "RPBE": 0.864}], "agreement": {"margin": 0.02, "all methods": {"on_each_member's_sign": {"agree": 5, "disagree": 0}, "on_each_pair's_order": {"agree": 9, "disagree": 0, "too_close_to_tell": 1}}, "PBEsol against r²SCAN+rVV10": {"on_each_member's_sign": {"agree": 5, "disagree": 0}, "on_each_pair's_order": {"agree": 9, "disagree": 0, "too_close_to_tell": 1}, "mean_difference": -0.0254, "mean_absolute_difference_as_percent_of_the_mean_size": 25.6, "mean_absolute_difference_in_changes_between_members_as_percent_of_their_mean_size": 34.9}, "RPBE against r²SCAN+rVV10": {"on_each_member's_sign": {"agree": 5, "disagree": 0}, "on_each_pair's_order": {"agree": 9, "disagree": 0, "too_close_to_tell": 1}, "mean_difference": -0.0692, "mean_absolute_difference_as_percent_of_the_mean_size": 21.2, "mean_absolute_difference_in_changes_between_members_as_percent_of_their_mean_size": 17.3}}}, {"quantity": "adsorption energy, in eV", "methods_and_checks": ["Plane-wave PAW in the DFT code. Sites and paths were searched on a learned potential that was corrected to each member's first method, and were converged in every semilocal one, while any hybrid's values are single points. An adsorption energy is from the clean slab and the free atom, and is negative where the atom binds. Against 26 measured adsorption energies of metal atoms, nearly all on metals, r²SCAN+rVV10's median error is 26% (0.53 eV; always guessing the measured median gives 15%), and it binds too strongly in 21. That misses our mark of 10%."], "members": [{"member": "Al(110)", "note": "Its own record lists a doubt, and the adatom is only metastable on the surface. A rearranged structure has an adsorption energy of -6.70 eV in r²SCAN+rVV10.", "r²SCAN+rVV10": -5.333, "PBEsol": -6.09, "RPBE": -5.129}, {"member": "Cu(110)", "note": "Its own record lists a doubt, and the adatom is only metastable on the surface. A rearranged structure has an adsorption energy of -5.58 eV in r²SCAN+rVV10.", "r²SCAN+rVV10": -4.914, "PBEsol": -5.718, "RPBE": -4.412}, {"member": "Rh(110)", "note": "Its own record lists a doubt, and the adatom is only metastable on the surface. A rearranged structure has an adsorption energy of -9.05 eV in PBEsol.", "PBEsol": -8.727, "r²SCAN+rVV10": -7.865, "RPBE": -7.346}, {"member": "Ag(110)", "note": "Its own record lists a doubt, and the adatom is only metastable on the surface. A rearranged structure has an adsorption energy of -4.56 eV in r²SCAN+rVV10.", "r²SCAN+rVV10": -3.898, "PBEsol": -4.687, "RPBE": -3.375}, {"member": "Ir(110)", "note": "Its own record lists a doubt.", "PBEsol": -9.219, "r²SCAN+rVV10": -8.567, "RPBE": -7.862}], "agreement": {"margin": 0.02, "all methods": {"on_each_member's_sign": {"agree": 5, "disagree": 0}, "on_each_pair's_order": {"agree": 10, "disagree": 0}}, "PBEsol against r²SCAN+rVV10": {"on_each_member's_sign": {"agree": 5, "disagree": 0}, "on_each_pair's_order": {"agree": 10, "disagree": 0}, "mean_difference": -0.773, "mean_absolute_difference_as_percent_of_the_mean_size": 12.6, "mean_absolute_difference_in_changes_between_members_as_percent_of_their_mean_size": 3.8}, "RPBE against r²SCAN+rVV10": {"on_each_member's_sign": {"agree": 5, "disagree": 0}, "on_each_pair's_order": {"agree": 10, "disagree": 0}, "mean_difference": 0.491, "mean_absolute_difference_as_percent_of_the_mean_size": 8.0, "mean_absolute_difference_in_changes_between_members_as_percent_of_their_mean_size": 8.3}}}, {"quantity": "barrier for hopping, in the easiest direction, in eV", "methods_and_checks": ["Plane-wave PAW in the DFT code. Sites and paths were searched on a learned potential that was corrected to each member's first method, and were converged in every semilocal one, while any hybrid's values are single points. A barrier for hopping is the highest saddle on the lowest route that was found from the adatom's lowest site to a copy of it, less that site's energy. On flat faces, mostly of metals, r²SCAN+rVV10's barriers have a median error of 26% against 87 measurements, which misses our mark of 20%."], "members": [{"member": "Cu(110)", "note": "Its own record lists a doubt, and the adatom is only metastable on the surface. A rearranged structure has an adsorption energy of -5.58 eV in r²SCAN+rVV10.", "r²SCAN+rVV10": 0.067, "PBEsol": 0.032, "RPBE": 0.033}, {"member": "Rh(110)", "note": "Its own record lists a doubt, and the adatom is only metastable on the surface. A rearranged structure has an adsorption energy of -9.05 eV in PBEsol.", "PBEsol": 0.224, "r²SCAN+rVV10": 0.186, "RPBE": 0.192}, {"member": "Ir(110)", "note": "Its own record lists a doubt.", "PBEsol": 0.533, "r²SCAN+rVV10": 0.534, "RPBE": 0.496}], "agreement": {"margin": 0.02, "all methods": {"on_each_member's_sign": {"agree": 3, "disagree": 0}, "on_each_pair's_order": {"agree": 3, "disagree": 0}}, "PBEsol against r²SCAN+rVV10": {"on_each_member's_sign": {"agree": 3, "disagree": 0}, "on_each_pair's_order": {"agree": 3, "disagree": 0}, "mean_difference": 0.000667, "mean_absolute_difference_as_percent_of_the_mean_size": 9.4, "mean_absolute_difference_in_changes_between_members_as_percent_of_their_mean_size": 15.6}, "RPBE against r²SCAN+rVV10": {"on_each_member's_sign": {"agree": 3, "disagree": 0}, "on_each_pair's_order": {"agree": 3, "disagree": 0}, "mean_difference": -0.022, "mean_absolute_difference_as_percent_of_the_mean_size": 9.9, "mean_absolute_difference_in_changes_between_members_as_percent_of_their_mean_size": 9.4}}}]}